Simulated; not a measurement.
{"formula": "RbIn2SnBr5", "space_group": "Cmc2_1", "property": "electric field gradients and quadrupole couplings", "method": {"name": "r²SCAN+rVV10", "program": "dft", "known_error": "In our tests on 74 crystals, 83 quadrupole couplings of various elements lay typically 10% from the measured ones, and within 25% four times in five, though small ones can be far off."}, "notes": ["The gradients are for atoms at rest. Vzz is the tensor's principal value of largest size. A coupling is the size of eQVzz/h, for the isotope's tabulated quadrupole moment Q (Stone, IAEA, INDC(NDS)-0833, 2021). A site's number counts its element's sites in the structure's order.", "Spin–orbit coupling is left out, which can move the gradients at and beside In and Sn. In our tests it moved some heavy elements' by next to nothing, and Bi's in Bi₂Se₃ by over half.", "The remaining notes are on the crystal's structure and ground state.", "The gap of a halide in r²SCAN+rVV10 is typically 25 to 35% too narrow, by our tests."], "caution": "Some of these results are doubtful; see the notes after them.", "values": {"sites": {"Rb": {"Vzz_1e21_V_per_m2": 5.84, "asymmetry": 0.88, "isotope": "87Rb", "quadrupole_coupling_size_MHz": 18.9, "highest_NQR_line_MHz": 10.6}, "In1": {"Vzz_1e21_V_per_m2": 2.77, "asymmetry": 0.93, "isotope": "115In", "quadrupole_coupling_size_MHz": 51.6, "highest_NQR_line_MHz": 7.97}, "In2": {"Vzz_1e21_V_per_m2": 1.16, "asymmetry": 0.84, "isotope": "115In", "quadrupole_coupling_size_MHz": 21.7, "highest_NQR_line_MHz": 3.4}, "Sn": {"Vzz_1e21_V_per_m2": 1.68, "asymmetry": 0.92}, "Br1": {"Vzz_1e21_V_per_m2": -7.97, "asymmetry": 0.15, "Vzz_axis": "at 80° to its shortest bond (to In)", "isotope": "79Br", "quadrupole_coupling_size_MHz": 59.5, "highest_NQR_line_MHz": 29.9}, "Br2": {"Vzz_1e21_V_per_m2": 12.6, "asymmetry": 0.17, "Vzz_axis": "towards a neighbouring Sn", "isotope": "79Br", "quadrupole_coupling_size_MHz": 94.0, "highest_NQR_line_MHz": 47.2}, "Br3": {"Vzz_1e21_V_per_m2": -12.3, "asymmetry": 0.17, "Vzz_axis": "at 88° to its shortest bond (to Sn)", "isotope": "79Br", "quadrupole_coupling_size_MHz": 91.8, "highest_NQR_line_MHz": 46.1}, "Br4": {"Vzz_1e21_V_per_m2": -10.1, "asymmetry": 0.2, "Vzz_axis": "at 77° to its shortest bond (to Sn)", "isotope": "79Br", "quadrupole_coupling_size_MHz": 75.2, "highest_NQR_line_MHz": 37.8}, "Br5": {"Vzz_1e21_V_per_m2": -14.2, "asymmetry": 0.93, "Vzz_axis": "along a", "isotope": "79Br", "quadrupole_coupling_size_MHz": 106, "highest_NQR_line_MHz": 60.1}}}, "structure": {"cell": {"a": 4.358, "b": 19.054, "c": 16.622}, "sites": [["Rb", "4a", 0, 0.0628, 0], ["In", "4a", 0, 0.3506, 0.1696], ["In", "4a", 0, 0.4472, 0.7762], ["Sn", "4a", 0, 0.2441, 0.3843], ["Br", "4a", 0, 0.0319, 0.6652], ["Br", "4a", 0, 0.0954, 0.4116], ["Br", "4a", 0, 0.239, 0.0049], ["Br", "4a", 0, 0.2643, 0.7579], ["Br", "4a", 0, 0.4051, 0.3538]], "relaxed_in": "r²SCAN+rVV10", "starting_structure": "a calculated one from the Alexandria database"}, "ground_state": {"method": "r²SCAN+rVV10", "program": "dft", "energy_above_hull_meV_per_atom": 117, "magnetic_order": "none"}, "notes_on_the_results": {"notes": ["By Löwdin's projections, Br2's p orbital along the axis of Vzz holds 1.73 electrons, and the two across it 1.85 each on average; Br3's p orbital along the axis of Vzz holds 1.91 electrons, and the two across it 1.76 each on average; Br5's p orbital along the axis of Vzz holds 1.94 electrons, and the two across it 1.78 each on average. These counts move charge from anions to cations, so they compare only between sites with like neighbours, and to about 0.03 electron. In our tests an imbalance of under 0.2 electron followed the gradient poorly.", "Where the asymmetry is near 1, Vzz's sign and axis say little."]}, "run_times": {"this_property": ["r²SCAN+rVV10 single point with electric field gradients (18 atoms, 80 k-points): 11 s on 16 vCPUs (AMD EPYC).", "r²SCAN+rVV10 single point (18 atoms, 80 k-points): 14 s on 16 vCPUs (AMD EPYC).", "Together these used 6.7 vCPU-minutes."]}}